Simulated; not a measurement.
{"material": "amorphous ZrO₂", "defect": "Ni in place of Zr", "method": "These results are calculated by density functional theory, in the hybrid HSE06 unless a key names another functional. The film is modelled by 6 periodic cells, with no surface, which were chosen from 12 for a low energy and a wide gap. First the learned potential PET-MAD-S 1.6 quenched them from the melt at about 70 K/ps, with springs to keep hot anions from pairing. r²SCAN then aged each by keeping whichever of over 100 local disturbances lowered it, and r²SCAN+rVV10 relaxed it to zero stress. Plain r²SCAN then relaxed its atoms once more. Each site is a random Zr atom of a cell. The film only relaxes about the defect, and isn't melted or annealed with it, so an impurity that was there during growth may be bonded otherwise. Our plane-wave PAW DFT code relaxed each charge at fixed volume and spin, first in r²SCAN (500 eV) from distorted starts and from the neighbouring charges' structures, and then in HSE06 (450 eV) from the best of those, at Γ. Spin–orbit coupling and zero-point motion are left out. Charged cells have Kumagai and Oba's correction, and vertical levels that of Gake et al., both in our own code, with the film's dielectric constants from perturbation theory in r²SCAN, at Γ in one to three of its cells.", "known_error": "In our tests, mostly on vacancies, H and main-group guests in oxides and nitrides, a site's thermodynamic level in HSE06 moved by 0.05 eV in VASP at the same structures (root mean square), by 0.2 in a cell four times as large, and by 0.2 with 60% more starts, which moved a mean of six sites by 0.1. Most hardly moved, and a few by 1 eV or more. Those starts moved HSE06's vertical levels by 0.4 eV, and formation energies in both HSE06 and r²SCAN by 0.2, apart from two sites in Si₃N₄. Where we compared them, HSE06's gaps of such cells lay from about 1.5 eV under measured ones (SiO₂ and AlN) to about 1 over (Nb₂O₅), so whether a level near an edge is in a real film's gap isn't settled.", "check_against_measurements": "In HSE06, eleven vertical levels in amorphous oxides were 0.9 eV from measured absorption, photoemission and detrapping energies (root mean square), which misses our bar of 0.6, though an absorption also has the attraction that these leave out. The error in a change was 1.2 eV, against 2.1 for predicting none. HSE06's thermodynamic levels in two silicate glasses failed against redox potentials in melts: under 80% of pairs were in order, and changes were worse than predicting none. A melt compensates each charge and these cells don't, and the errors follow the defect's charge, by about 1 eV for each unit.", "definitions": "A level is the Fermi level at which two relaxed charges are equal in energy, whatever barrier lies between them. A vertical level keeps the atoms of its first charge, and has no attraction between electron and hole. Each method's edges are its own highest filled and lowest empty levels of the same cell with nothing added. They can be tail states, and they and the film's own traps can lie on the miscoordinated atoms that a fast quench leaves. U is the level at which a charge gains an electron less that at which it loses one. It is given only at sites where every carrier is on or beside the defect, and the spin on the Ni changes in both steps with no bond between anions made or broken, so its mean needn't be the difference of the mean levels. A carrier counts as spread if under about half of it lies in a sphere of 15 atoms' volume. So small a cell can't hold a shallow, hydrogen-like state. A state with no unpaired electron is spin-restricted. Each method has its own state of each charge, which is the lowest that it found, except that one with a spread carrier has to be 0.7 eV lower to count, and one with a carrier trapped elsewhere 0.5 eV. Charges that weren't tried can be lower, as the film itself can trap further carriers. A bond is any contact within 0.45 Å of the covalent radii's sum that no third atom bridges at over 80°. Formation energies have the Fermi level at the method's own valence edge, and exchange atoms with fcc Ni and ω-Zr. They leave out what the glass itself gained, where undoing the defect shows a gain. If the Ni held all the change, its formal valence would be the charge plus 4. An atom's spin or share is that in its Voronoi cell.", "charges_tried": ["+1", "0", "−1", "−2", "−3"], "site": "3 of 6", "place_angstrom": [5.41, 5.53, 7.36], "bonds_of_the_Zr_that_was_there_in_r2scan": "O at 2.04, O at 2.08, O at 2.10, O at 2.11, O at 2.12, O at 2.17 Å", "the_host_cells_atoms_by_number_of_bonds_in_r2scan": {"O": {"2": 2, "3": 44, "4": 26}, "Zr": {"5": 1, "6": 14, "7": 17, "8": 4}}, "structure_before_relaxing_made_from_the_r2scan_host": {"lattice_angstrom": [[10.934, -0.122, 0.162], [-0.114, 11.28, 0.072], [0.161, 0.07, 10.862]], "positions_angstrom": {"O1": [3.13, 9.31, 3.2], "O2": [2.6, 5.38, 9.8], "O3": [5.47, 4.79, 5.38], "O4": [10.8, 6.61, 10.31], "O5": [4.55, 7.03, 3.26], "O6": [2.62, 10.76, 8.12], "O7": [4.6, 0.75, 9.43], "O8": [3.43, 4.46, 2.07], "O9": [6.38, 7.21, 7.99], "O10": [10.29, 1.44, 11.53], "O11": [7.09, 6.42, 3.68], "O12": [6.81, 1.28, 4.74], "O13": [9.45, -0.11, 6.65], "O14": [0.7, 9.49, 3.93], "O15": [7.52, 9.7, 7.96], "O16": [8.4, 7.69, 9.93], "O17": [2.09, 2.19, 8.44], "O18": [2.09, 0.56, 2.9], "O19": [9.95, 2.79, 7.47], "O20": [8.09, 10.7, 4.19], "O21": [4.83, 9.09, 8.9], "O22": [7.8, 10.85, 10.19], "O23": [1.36, 7.56, 6.01], "O24": [4.35, 2.72, 0.36], "O25": [3.5, 4.63, 7.32], "O26": [9.49, 7.07, 3.08], "O27": [10.01, 9.75, 10.71], "O28": [7.24, 2.45, 10.12], "O29": [2.85, 8.97, 0.73], "O30": [9.56, 6.37, 6.43], "O31": [8.59, 5.69, 1.14], "O32": [11.3, 3.45, 9.98], "O33": [6.01, 9.33, 2.89], "O34": [0.92, 5.54, 1.14], "O35": [10.4, 11.09, 2.65], "O36": [4.42, 11.37, 4.52], "O37": [10.81, 5.21, 4.39], "O38": [1.76, 3.09, 3.58], "O39": [4.76, 0.81, 1.92], "O40": [8.69, 3.93, 5.16], "O41": [4.44, 7.04, 6.27], "O42": [0.84, 10.7, 6.16], "O43": [-0.87, 3.77, 2.12], "O44": [10.79, 1.36, 4.8], "O45": [3.03, 5.32, 4.55], "O46": [4.48, 3.01, 3.83], "O47": [6.97, 3.86, 3.37], "O48": [7.43, 1.69, 7.17], "O49": [7.08, 4.29, 7.31], "O50": [3.61, 6.7, 0.73], "O51": [1.58, 7.08, 3.39], "O52": [0.49, 8.33, 1.2], "O53": [8.52, -2.15, 1.88], "O54": [2.6, 1.38, 5.91], "O55": [9.32, 8.7, 5.12], "O56": [7.27, 0.68, 1.59], "O57": [3.28, 9.25, 5.98], "O58": [-0.09, 0.63, 8.6], "O59": [2.0, -0.06, 10.96], "O60": [5.85, 5.12, 1.22], "O61": [8.75, 4.98, 9.45], "O62": [4.89, 2.57, 6.55], "O63": [2.16, 8.43, 9.18], "O64": [5.61, 5.13, 9.49], "O65": [1.75, 2.48, 11.95], "O66": [5.15, 10.12, 0.27], "O67": [11.18, 5.35, 8.0], "O68": [6.61, 9.12, 5.47], "O69": [5.36, 10.92, 7.0], "O70": [6.27, 7.72, 11.27], "O71": [10.48, 8.63, 8.12], "O72": [1.26, 3.57, 6.27], "Zr73": [6.75, 3.14, 5.47], "Zr74": [9.7, 6.71, 8.46], "Zr75": [10.09, 10.6, 4.74], "Zr76": [8.11, 3.04, 8.47], "Zr77": [9.52, 7.8, 0.93], "Zr78": [0.22, 1.96, 2.57], "Zr79": [1.01, 1.56, 10.16], "Zr80": [1.61, 5.07, 3.0], "Zr81": [6.15, 0.06, 3.25], "Zr82": [8.96, -0.27, 1.03], "Zr83": [0.53, 1.47, 6.7], "Zr84": [10.26, 4.59, 0.39], "Zr85": [1.49, 9.95, 1.99], "Zr86": [1.77, 4.26, 8.33], "Zr87": [3.31, 3.48, 5.48], "Zr88": [4.24, 4.82, 10.97], "Zr89": [6.99, 5.89, -0.26], "Zr90": [7.69, 8.39, 3.82], "Zr91": [8.64, 5.02, 3.35], "Zr92": [4.13, 0.97, 7.46], "Zr93": [3.44, 10.21, 9.93], "Zr94": [5.26, 5.06, 3.3], "Zr95": [5.36, 8.72, 6.94], "Zr96": [4.59, 8.38, 1.72], "Zr97": [3.38, 2.28, 2.22], "Zr98": [1.96, 7.23, 10.82], "Zr99": [10.34, 4.45, 6.24], "Zr100": [7.32, 11.15, 6.26], "Zr101": [2.62, 10.86, 4.73], "Zr102": [10.79, 7.36, 4.73], "Zr103": [9.37, 10.25, 8.75], "Zr104": [3.12, 7.51, 4.69], "Zr105": [1.57, 9.12, 7.35], "Zr106": [6.62, 9.15, 9.83], "Zr107": [5.93, 1.19, 10.98], "Ni108": [5.41, 5.53, 7.36]}}, "gap_in_hse06_ev": 5.15, "gap_in_r2scan_ev": 3.99, "levels": [{"charges": "+1/0", "above_valence_edge_in_hse06_ev": 1.43, "below_conduction_edge_in_hse06_ev": 3.72, "above_valence_edge_in_r2scan_ev": 0.61, "notes_on_hse06": ["Here the spin changes on the atoms beside the Ni, and hardly on the Ni itself."]}, {"charges": "0/−1", "above_valence_edge_in_hse06_ev": 1.72, "below_conduction_edge_in_hse06_ev": 3.42, "above_valence_edge_in_r2scan_ev": 0.73}, {"charges": "−1/−2", "above_valence_edge_in_hse06_ev": 1.44, "below_conduction_edge_in_hse06_ev": 3.7, "above_valence_edge_in_r2scan_ev": 1.12}, {"charges": "−2/−3", "above_valence_edge_in_hse06_ev": 4.34, "below_conduction_edge_in_hse06_ev": 0.81, "above_valence_edge_in_r2scan_ev": 3.44}, {"charges": "0/−2", "above_valence_edge_in_hse06_ev": 1.58, "below_conduction_edge_in_hse06_ev": 3.56, "above_valence_edge_in_r2scan_ev": 0.92}], "vertical_levels": [{"from_charge": "+1", "to_charge": "0", "above_valence_edge_in_hse06_ev": 2.94, "below_conduction_edge_in_hse06_ev": 2.21}, {"from_charge": "0", "to_charge": "+1", "above_valence_edge_in_hse06_ev": -0.19, "below_conduction_edge_in_hse06_ev": 5.33, "notes_on_hse06": ["Here it lies within the valence band."]}, {"from_charge": "0", "to_charge": "−1", "above_valence_edge_in_hse06_ev": 5.2, "below_conduction_edge_in_hse06_ev": -0.05, "notes_on_hse06": ["Here it lies within the conduction band."]}, {"from_charge": "−1", "to_charge": "0", "above_valence_edge_in_hse06_ev": 0.09, "below_conduction_edge_in_hse06_ev": 5.06}, {"from_charge": "−1", "to_charge": "−2", "above_valence_edge_in_hse06_ev": 3.78, "below_conduction_edge_in_hse06_ev": 1.37}, {"from_charge": "−2", "to_charge": "−1", "above_valence_edge_in_hse06_ev": 0.34, "below_conduction_edge_in_hse06_ev": 4.8}, {"from_charge": "−3", "to_charge": "−2", "above_valence_edge_in_hse06_ev": 2.65, "below_conduction_edge_in_hse06_ev": 2.5}], "u_by_charge_in_hse06_ev": {"−2": 2.9}, "states_in_hse06": [{"charge": "+1", "unpaired_electrons": 1, "carriers": "on or beside the defect", "lowest_of_the_charges_tried_at_fermi_levels": "below 1.43 eV", "formation_energy_in_r2scan_ev": 9.91, "correction_included_in_hse06_ev": -0.04, "bonds_of_the_added_Ni": "O at 1.92, O at 1.93, O at 1.99, O at 2.14 Å", "new_bonds_between_anions": ["O9–O49 at 1.30 Å"], "atoms_with_most_spin": [{"atom": "Ni108", "spin": 1.74}, {"atom": "O9", "spin": -0.55, "from_the_added_atom_angstrom": 2.1, "bonds": "O at 1.30, Ni at 2.14 Å"}, {"atom": "O49", "spin": -0.33, "from_the_added_atom_angstrom": 2.5, "bonds": "O at 1.30, Zr at 2.19, Zr at 2.39 Å"}], "other_minima": [{"uncorrected_energy_over_this_in_hse06_ev": 1.04, "unpaired_electrons": 3}, {"uncorrected_energy_over_this_in_hse06_ev": 1.26, "unpaired_electrons": 5}, {"uncorrected_energy_over_this_in_hse06_ev": 1.34, "unpaired_electrons": 3}, {"uncorrected_energy_over_this_in_hse06_ev": 1.35, "unpaired_electrons": 5}, {"uncorrected_energy_over_this_in_hse06_ev": 1.42, "unpaired_electrons": 1}], "unpaired_electrons_tried_in_either_method": [1, 3, 5], "starts": {"HSE06": 11, "r²SCAN": 22}, "largest_force_ev_per_angstrom": 0.011, "relaxed_positions_of_atoms_that_moved_over_0.15_angstrom": {"O6": [2.77, 10.66, 8.05], "O9": [7.17, 5.77, 7.43], "O16": [8.28, 7.61, 9.79], "O21": [4.99, 8.91, 8.86], "O41": [4.46, 7.19, 6.33], "O48": [7.43, 1.93, 7.15], "O49": [7.25, 4.47, 7.35], "O64": [5.65, 5.4, 9.48], "O69": [5.36, 11.1, 7.04], "Zr76": [8.28, 3.0, 8.6], "Zr92": [4.03, 1.11, 7.54], "Zr95": [5.08, 9.03, 6.83], "Ni108": [5.06, 5.56, 7.17]}}, {"charge": "0", "unpaired_electrons": 2, "carriers": "on or beside the defect", "lowest_of_the_charges_tried_at_fermi_levels": "above 1.43 eV and below 1.58 eV", "formation_energy_in_r2scan_ev": 10.52, "bonds_of_the_added_Ni": "O at 1.94, O at 1.96, O at 2.02, O at 2.19 Å", "new_bonds_between_anions": ["O9–O49 at 1.43 Å"], "atoms_with_most_spin": [{"atom": "Ni108", "spin": 1.78}], "other_minima": [{"uncorrected_energy_over_this_in_hse06_ev": 0.54, "unpaired_electrons": 2}, {"uncorrected_energy_over_this_in_hse06_ev": 0.56, "unpaired_electrons": 4}, {"uncorrected_energy_over_this_in_hse06_ev": 0.99, "unpaired_electrons": 0}, {"uncorrected_energy_over_this_in_hse06_ev": 2.82, "unpaired_electrons": 4, "carriers": "some trapped elsewhere in the film"}], "unpaired_electrons_tried_in_either_method": [0, 2, 4], "starts": {"HSE06": 5, "r²SCAN": 29}, "largest_force_ev_per_angstrom": 0.037, "relaxed_positions_of_atoms_that_moved_over_0.15_angstrom": {"O6": [2.74, 10.67, 8.06], "O9": [7.67, 6.04, 8.04], "O21": [4.97, 8.91, 8.88], "O28": [7.16, 2.35, 10.01], "O30": [9.76, 6.44, 6.33], "O41": [4.54, 7.17, 6.37], "O48": [7.44, 1.99, 7.06], "O49": [7.88, 4.74, 7.47], "O61": [8.82, 4.65, 9.84], "O64": [5.57, 5.33, 9.41], "O67": [11.05, 5.25, 8.04], "O69": [5.38, 11.1, 7.06], "Zr76": [8.28, 3.02, 8.58], "Zr92": [4.03, 1.1, 7.53], "Zr95": [5.16, 9.01, 6.86], "Ni108": [5.1, 5.52, 7.28]}}, {"charge": "−1", "unpaired_electrons": 1, "carriers": "on or beside the defect", "formation_energy_in_r2scan_ev": 11.25, "correction_included_in_hse06_ev": 0.22, "bonds_of_the_added_Ni": "O at 1.77, O at 1.81, O at 1.84, O at 1.90 Å", "atoms_with_most_spin": [{"atom": "Ni108", "spin": 0.91}], "other_minima": [{"uncorrected_energy_over_this_in_hse06_ev": 0.23, "unpaired_electrons": 3}, {"uncorrected_energy_over_this_in_hse06_ev": 2.68, "unpaired_electrons": 1}, {"uncorrected_energy_over_this_in_hse06_ev": 3.02, "unpaired_electrons": 3, "carriers": "some trapped elsewhere in the film"}], "unpaired_electrons_tried_in_either_method": [1, 3], "starts": {"HSE06": 5, "r²SCAN": 15}, "largest_force_ev_per_angstrom": 0.008, "relaxed_positions_of_atoms_that_moved_over_0.15_angstrom": {"O9": [6.6, 7.11, 7.65], "O25": [3.36, 4.51, 7.23], "O41": [4.58, 7.04, 6.2], "O49": [7.03, 4.41, 7.23], "O64": [5.75, 5.19, 9.62], "Zr76": [7.99, 3.18, 8.43], "Ni108": [5.81, 5.8, 6.78]}}, {"charge": "−2", "unpaired_electrons": 2, "carriers": "on or beside the defect", "lowest_of_the_charges_tried_at_fermi_levels": "above 1.58 eV and below 4.34 eV", "formation_energy_in_r2scan_ev": 12.37, "correction_included_in_hse06_ev": 0.45, "bonds_of_the_added_Ni": "O at 2.02, O at 2.04, O at 2.08, O at 2.08, O at 2.12 Å", "atoms_with_most_spin": [{"atom": "Ni108", "spin": 1.77}], "unpaired_electrons_tried_in_either_method": [0, 2], "starts": {"HSE06": 1, "r²SCAN": 18}, "largest_force_ev_per_angstrom": 0.015, "relaxed_positions_of_atoms_that_moved_over_0.15_angstrom": {"O1": [3.21, 9.59, 2.95], "O6": [2.76, 10.67, 8.01], "O7": [4.74, 0.66, 9.24], "O9": [7.34, 6.94, 8.05], "O14": [0.78, 9.6, 3.83], "O15": [7.62, 9.61, 8.13], "O16": [8.42, 7.79, 10.15], "O17": [1.92, 2.22, 8.39], "O21": [5.09, 8.88, 9.0], "O23": [1.37, 7.41, 6.12], "O25": [3.47, 4.47, 7.34], "O36": [4.41, 11.35, 4.71], "O41": [4.59, 7.02, 6.61], "O48": [7.43, 1.53, 7.25], "O49": [7.04, 4.11, 7.37], "O51": [1.72, 7.13, 3.55], "O57": [3.06, 9.19, 5.79], "O59": [2.16, -0.03, 10.83], "O62": [4.93, 2.43, 6.5], "O64": [5.57, 5.37, 9.49], "O67": [11.03, 5.29, 8.0], "O68": [6.84, 8.86, 5.56], "O69": [5.54, 10.56, 6.98], "Zr74": [9.47, 6.72, 8.39], "Zr85": [1.58, 10.03, 1.85], "Zr92": [4.35, 0.68, 7.19], "Zr93": [3.56, 10.13, 9.81], "Zr95": [6.05, 8.25, 7.24], "Zr104": [3.25, 7.27, 5.05], "Zr106": [6.73, 9.27, 10.11], "Ni108": [5.34, 5.24, 7.38]}}, {"charge": "−3", "unpaired_electrons": 1, "carriers": "on or beside the defect", "lowest_of_the_charges_tried_at_fermi_levels": "above 4.34 eV", "formation_energy_in_r2scan_ev": 15.81, "correction_included_in_hse06_ev": 0.9, "bonds_of_the_added_Ni": "O at 1.94, O at 1.96, O at 2.05, O at 2.08 Å", "atoms_with_most_spin": [{"atom": "Ni108", "spin": 0.94}], "other_minima": [{"uncorrected_energy_over_this_in_hse06_ev": 0.39, "unpaired_electrons": 3, "carriers": "some trapped elsewhere in the film"}], "unpaired_electrons_tried_in_either_method": [1, 3], "starts": {"HSE06": 2, "r²SCAN": 13}, "largest_force_ev_per_angstrom": 0.041, "relaxed_positions_of_atoms_that_moved_over_0.15_angstrom": {"O1": [3.23, 9.56, 2.91], "O3": [5.79, 5.01, 5.23], "O6": [2.66, 10.68, 7.99], "O9": [7.12, 6.99, 8.59], "O10": [10.4, 1.35, 11.6], "O11": [7.12, 6.37, 3.35], "O13": [9.48, 0.03, 6.71], "O14": [0.7, 9.67, 3.71], "O15": [7.69, 9.78, 7.96], "O16": [8.59, 7.88, 10.16], "O18": [1.94, 0.61, 2.79], "O20": [7.78, 10.4, 4.63], "O21": [4.93, 8.92, 8.83], "O25": [3.29, 4.41, 7.27], "O27": [10.18, 9.86, 10.85], "O28": [7.21, 2.28, 10.05], "O29": [2.94, 8.9, 0.54], "O30": [9.04, 6.17, 6.7], "O35": [9.88, 11.39, 2.95], "O36": [4.29, 11.46, 4.51], "O41": [4.41, 6.94, 6.55], "O48": [7.42, 1.84, 7.11], "O51": [1.83, 7.12, 3.35], "O53": [8.62, -2.08, 1.97], "O55": [9.5, 8.66, 5.08], "O57": [3.0, 9.22, 5.71], "O59": [2.15, -0.04, 10.86], "O68": [6.86, 7.86, 5.62], "O72": [1.1, 3.56, 6.26], "Zr74": [9.51, 6.76, 8.53], "Zr75": [9.97, 10.63, 4.85], "Zr85": [1.67, 9.99, 1.77], "Zr87": [3.14, 3.41, 5.47], "Zr93": [3.6, 10.04, 9.71], "Zr95": [6.29, 6.42, 6.76], "Zr99": [10.24, 4.57, 6.25], "Zr100": [7.25, 11.24, 6.48], "Zr101": [2.48, 10.85, 4.64], "Zr102": [11.04, 7.53, 4.41], "Zr103": [9.47, 10.25, 8.87], "Zr104": [3.32, 7.32, 4.98], "Zr106": [6.65, 9.07, 9.68], "Ni108": [5.07, 4.07, 7.96]}}]}